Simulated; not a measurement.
{"formula": "YbSb2O4Cl", "space_group": "P4/mmm", "property": "relaxed structure and formation energy", "method": {"name": "r²SCAN", "program": "dft", "known_error": "On oxides and halides in our tests, it missed measured formation enthalpies by 0.07 eV per atom and volumes by 1% on average. Its competing phases and elements may have used any of our builds. Put on one zero, their energies agreed within 0.13 meV per atom in nine of ten, but about one magnetic run in fifty ended in another state."}, "notes": ["A learned potential took the relaxation's first steps, and DFT finished it. No distortion of lower symmetry was looked for, except any that an order of spins or orbitals brings, so the crystal may be unstable against one.", "The values with spin–orbit coupling rest on a further run, with no atom moved and the spins started along c. All the others leave it out.", "The hull is built from a list of measured and predicted phases of these elements, in the same method. Most of those were relaxed by a learned potential and then loosely by DFT, which in a few left the potential's cell as it was.", "The formation energy is relative to fcc Yb, rhombohedral Sb, O₂ molecules and Cl₂ molecules.", "r²SCAN binds trivalent Yb too weakly, by about 0.6 eV for each Yb atom beyond its usual error, and divalent YbCl₂ by 0.4, in our tests against measurement. It also puts Yb's filled 4f levels too high, which narrows the gap of a compound of divalent Yb or closes it.", "Its gap is called direct or indirect in the zone of the magnetic cell, which is twice as large as the crystal's primitive cell and folds its bands.", "Its two gaps alone don't show whether spin–orbit coupling has inverted the bands.", "Beside the open 4f shell of trivalent Ce, Eu or Yb, the gap in r²SCAN usually opens at the 4f levels, and was 4 to 8 times too narrow in our tests on five oxides.", "r²SCAN can choose the wrong magnetic order, or give one to a crystal that really has none."], "values": {"formation_energy_eV_per_atom": -2.077, "energy_above_hull_meV_per_atom": 0, "cohesive_energy_eV_per_atom": 4.55, "band_gap_eV": 0.18, "gap_is_direct": true, "least_direct_gap_eV": 0.18, "density_g_per_cm3": 6.96, "volume_Å3_per_atom": 15.38, "magnetic_order": "antiferromagnetic", "kind_of_order_is_decided_in_this_method": true, "net_moment_μB_per_formula_unit": 0.0, "formation_energy_with_spin_orbit_eV_per_atom": -2.08, "band_gap_with_spin_orbit_eV": 0.25, "dimensions_of_bonding": 3, "is_polar": false, "nearest_neighbours_Å": {"Sb–O": 2.15, "Yb–O": 2.32, "Sb–Cl": 3.29}, "neighbours": {"Yb": "8 O at 2.32 Å [YbO₈ cube]", "Sb": "4 O at 2.15 Å and 4 Cl at 3.29 Å", "O": "2 Sb at 2.15 Å and 2 Yb at 2.32 Å", "Cl": "8 Sb at 3.29 Å"}, "shortest_distances_of_other_pairs_Å": {"Yb–Sb": 3.59, "Yb–Yb": 3.75, "Sb–Sb": 3.75}, "lowest_mixture_of_other_formulas": [{"formula": "Yb3Sb5O12", "space_group": "I-43m", "share_of_atoms": 0.625, "formation_energy_eV_per_atom": -2.24}, {"formula": "SbOCl", "space_group": "P2_1/c", "share_of_atoms": 0.281, "formation_energy_eV_per_atom": -1.289, "structure_is_from": "the Materials Project"}, {"formula": "YbOCl", "space_group": "R-3m", "share_of_atoms": 0.094, "formation_energy_eV_per_atom": -3.067, "structure_is_from": "the Materials Project"}], "energy_above_that_mixture_meV_per_atom": -27}, "structure": {"cell": {"a": 3.748, "c": 8.762}, "sites": [["Yb", "1a", 0, 0, 0], ["Sb", "2h", 0.5, 0.5, 0.2769], ["O", "4i", 0, 0.5, 0.1567], ["Cl", "1b", 0, 0, 0.5]], "relaxed_in": "r²SCAN", "before_relaxation": {"source": "a calculated one from the Alexandria database", "space_group": "P4/mmm", "cell": {"a": 3.787, "c": 8.94}, "sites": [["Yb", "1a", 0, 0, 0], ["Sb", "2h", 0.5, 0.5, 0.276], ["O", "4i", 0, 0.5, 0.161], ["Cl", "1b", 0, 0, 0.5]]}}, "notes_on_the_results": {"notes": ["Through its 8 O, Yb shares edges with 4 Yb and 8 Sb. Through its 4 O and 4 Cl, Sb shares faces with 5 Sb, edges with 4 Yb and 4 Sb, and corners with 8 Sb.", "Another structure of this formula, one from our own calculations in space group Pnc2, lies 2 meV per atom below the crystal, which counts as a tie, and its volume is about 5% larger."]}, "run_times": {"relaxation_and_ground_state": ["The learned potential PET-MAD, first guess at the structure, which DFT may not use (8 atoms): 19 s on 4 vCPUs (Intel Xeon).", "r²SCAN single point, 12 runs: from 5 s (8 atoms, 100 k-points, spin-polarised, light settings) to 23 s (8 atoms, 512 k-points, spin-polarised) on 4 vCPUs (AMD EPYC), summing to 2.0 min.", "r²SCAN relaxation, 4 runs (spin-polarised): from 8 s (8 atoms, 294 k-points, 2 steps) to 14 s (16 atoms, 192 k-points, 2 steps) on 16 vCPUs (AMD EPYC), summing to 41 s.", "r²SCAN single point with band energies, 2 runs (16 atoms, 192 k-points, spin-polarised): 13 s (bands at 37 k-points) and 24 s (bands at 113 k-points) on 16 vCPUs (AMD EPYC).", "r²SCAN single point with band energies (16 atoms, 60 k-points, bands at 11 k-points, spin-polarised): 17 s on 4 vCPUs (AMD EPYC).", "r²SCAN+SOC single point with band energies, 2 runs (16 atoms, 60 k-points): 20 s (bands at 11 k-points) and 25 s (with a search for the band edges over many further k-points) on 16 vCPUs (AMD EPYC).", "Together these used 43 vCPU-minutes."]}}